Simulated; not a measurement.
{"formula": "Gd2CCl2", "space_group": "P-3m1", "property": "relaxed structure and formation energy", "method": {"name": "r²SCAN+rVV10", "program": "dft", "known_error": "On layered crystals in our tests, it missed measured formation enthalpies by 0.08 eV per atom and volumes by 1.9% on average. Its competing phases and elements may have used any of our builds. Put on one zero, their energies agreed within 0.13 meV per atom in nine of ten, but about one magnetic run in fifty ended in another state."}, "notes": ["The hull is built from a list of measured and predicted phases of these elements, in the same method. Most of those were relaxed by a learned potential and then loosely by DFT, which in a few left the potential's cell as it was.", "Its gap is called direct or indirect in the zone of the magnetic cell, which is twice as large as the crystal's primitive cell and folds its bands.", "r²SCAN+rVV10 can choose the wrong magnetic order, or give one to a crystal that really has none."], "caution": "Some of these results are doubtful; see the notes after them.", "structure": {"cell": {"a": 3.751, "c": 9.214}, "sites": [["Gd", "2d", "1/3", "2/3", 0.1486], ["C", "1a", 0, 0, 0], ["Cl", "2d", "1/3", "2/3", 0.6617]], "relaxed_in": "r²SCAN+rVV10", "before_relaxation": {"source": "a measured one from the Crystallography Open Database", "space_group": "P-3m1", "cell": {"a": 3.763, "c": 9.459}, "sites": [["Gd", "2d", "1/3", "2/3", 0.1452], ["C", "1a", 0, 0, 0], ["Cl", "2d", "1/3", "2/3", 0.6657]]}}, "values": {"formation_energy_eV_per_atom": -1.763, "energy_above_hull_meV_per_atom": 13, "cohesive_energy_eV_per_atom": 5.55, "band_gap_eV": 1.0, "gap_is_direct": false, "least_direct_gap_eV": 1.02, "density_g_per_cm3": 5.88, "volume_Å3_per_atom": 22.45, "magnetic_order": "antiferromagnetic", "kind_of_order_is_decided_in_this_method": false, "net_moment_μB_per_formula_unit": 0.0, "dimensions_of_bonding": 2, "is_polar": false, "nearest_neighbours_Å": {"Gd–C": 2.56, "Gd–Cl": 2.78}, "neighbours": {"Gd": "3 C at 2.56 Å and 3 Cl at 2.78 Å [GdC₃Cl₃ octahedron, angles 85 to 94°]", "C": "6 Gd at 2.56 Å", "Cl": "3 Gd at 2.78 Å"}, "shortest_distances_of_other_pairs_Å": {"Gd–Gd": 3.49}, "lowest_mixture_of_other_formulas": [{"formula": "Gd6C3Cl5", "space_group": "C2/m", "share_of_atoms": 0.56, "formation_energy_eV_per_atom": -1.663}, {"formula": "Gd4C2Cl5", "space_group": "Immm", "share_of_atoms": 0.44, "formation_energy_eV_per_atom": -1.919, "structure_is_by_analogy": true}], "energy_above_that_mixture_meV_per_atom": 13}, "measured": ["Measured at an unlisted temperature: a = 3.763 Å and c = 9.459 Å (Zeitschrift für Kristallographie 209, 371, 1994; COD 8103850). The relaxed volume is 3.2% smaller. In the measured cell, the relaxed fractional coordinates put every atom within 0.04 Å of its measured place.", "Measured: band gap 0.39 eV (layered trigonal MXene-type, powder, UV-vis-NIR diffuse reflectance).", "Measured: volume 23.20 Å³/atom (diffraction)."], "notes_on_the_results": {"notes": ["DFT reaches this structure both by itself and after a learned potential has taken the relaxation's first steps. No distortion of lower symmetry was looked for, except any that an order of spins or orbitals brings, so the crystal may be unstable against one.", "Through its 3 C and 3 Cl, Gd shares edges with 9 Gd, and corners with 3 Gd (Gd–C–Gd 180°).", "The strongest bonds, judged by their lengths, form layers, and the shortest contact between those is Cl–Cl at 3.68 Å.", "The formation energy is relative to ferromagnetic hcp Gd, graphite and Cl₂ molecules.", "Another structure of this formula, one built by analogy with a form of Lu₂CCl₂, in space group R-3m, is level with the crystal, and has nearly the same volume.", "The relaxed crystal is itself among the listed phases, one from the Materials Project, and the Materials Project or the COD lists a sample in its space group.", "The magnetic order is undecided, since the lowest states are too close to rank with confidence.", "The gap depends on the order: in r²SCAN+rVV10 and on the same k-points, another state, with a net moment of 14.0 μB per formula unit, has a gap that is 0.40 eV narrower.", "At its size, the gap in r²SCAN+rVV10 is typically 20 to 40% too narrow, by our tests, and can be under half the real one."]}, "run_times": {"relaxation_and_ground_state": ["r²SCAN+rVV10 single point, 9 runs (spin-polarised): from 7 s (10 atoms, 128 k-points, light settings) to 15 s (5 atoms, 400 k-points) on 4 vCPUs (AMD EPYC), summing to 1.7 min.", "r²SCAN+rVV10 single point, 5 runs (spin-polarised, light settings): from 7 s (10 atoms, 128 k-points) to 12 s (20 atoms, 64 k-points) on 16 vCPUs (AMD EPYC), summing to 42 s.", "r²SCAN+rVV10 relaxation, 4 runs (spin-polarised): from 7 s (5 atoms, 243 k-points, 3 steps) to 17 s (5 atoms, 192 k-points, 7 steps) on 16 vCPUs (AMD EPYC), summing to 50 s.", "r²SCAN+rVV10 relaxation (5 atoms, 72 k-points, spin-polarised, 4 steps): 11 s on 4 vCPUs (AMD EPYC).", "r²SCAN+rVV10 single point with band energies, 4 runs (10 atoms, 200 k-points, spin-polarised): from 13 s (bands at 57 k-points) to 25 s (bands at 108 k-points) on 16 vCPUs (AMD EPYC), summing to 65 s.", "Together these used 49 vCPU-minutes."]}}